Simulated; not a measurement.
{"formula": "CoCr2TiO6", "space_group": "R3", "property": "Bader charges", "method": {"name": "r²SCAN+U (U = 2.3 eV on Co, 1 eV on Cr and 1.4 eV on Ti), with Bader's analysis of the density", "program": "our DFT code", "known_error": "In our tests on over 100 crystals, our DFT code's and VASP's mean charges of an element differed by 0.01 e in the median, and by about 0.3 e at most, in perchlorates, where our DFT code's match a calculation with all the electrons."}, "notes": ["A Bader charge is not an oxidation state: in a salt it's usually smaller, and in an alloy it also counts how the atoms share the space.", "Our own script averages the atoms' charges, and gives any maximum of the density on a bond between two like atoms of a non-metal or metalloid to those atoms.", "The remaining notes are on the crystal's structure and ground state.", "In our tests on oxides, the gap in r²SCAN with a U missed measured ones by 0.5 eV on average, and was about as often too wide as too narrow.", "r²SCAN+U can choose the wrong magnetic order, or give one to a crystal that really has none."], "structure": {"cell": {"a": 5.038, "c": 13.668}, "sites": [["Co", "3a", 0, 0, 0], ["Cr", "3a", 0, 0, 0.2089], ["Cr", "3a", 0, 0, 0.7076], ["Ti", "3a", 0, 0, 0.5054], ["O", "9b", -0.0003, 0.3148, 0.1155], ["O", "9b", 0.0472, 0.6844, 0.2772]], "relaxed_in": "r²SCAN+U (U = 2.3 eV on Co, 1 eV on Cr and 1.4 eV on Ti)", "starting_structure": "a calculated one from the Alexandria database"}, "values": {"mean_charges_e": {"Co": 1.41, "Cr": 1.88, "Ti": 2.35, "O": -1.25}, "mean_basin_volumes_Å3": {"Co": 9.1, "Cr": 7.7, "Ti": 6.9, "O": 11.4}}, "ground_state": {"method": "r²SCAN+U", "program": "our DFT code", "energy_above_hull_meV_per_atom": 56, "magnetic_order": "ferrimagnetic"}, "run_times": {"this_property": ["Our DFT code, r²SCAN+U single point with Bader charges (10 atoms, 432 k-points, spin-polarised): 27 s on 16 vCPUs (AMD EPYC)."]}}